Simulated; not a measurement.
{"formula": "La4Y3ScSe8", "space_group": "R-3m", "property": "optical response and colour of a metal", "method": {"name": "r²SCAN+rVV10", "program": "dft", "known_error": "In our tests on 21 metals, its reflectance near 633 nm missed the measured one by 4 percentage points in the median, but by 19 to 28 in copper, TiN and AuAl₂, and in an earlier test by 38 in VN."}, "notes": ["The spectrum is that of independent particles, without local fields or spin–orbit coupling. The free electrons' damping isn't calculated, but taken as 0.1 eV. The transitions between bands are smeared by 0.1 eV, and their lifetimes, which would smooth peaks and dips, are left out.", "A reflectance is a flat surface's at normal incidence, and the colour is that of its mirror reflection in daylight. They and ε are means over polarisations. The film is free-standing and has that mean ε, and the sunlight is AM1.5G. The sphere is far smaller than the wavelength, and a value for a range is a mean over photon energy. The dip is the lowest clear local minimum from 390 to 750 nm, and its place is only rough.", "r²SCAN+rVV10 misplaces the f levels of La, so the transitions from or to them are unreliable.", "The lowest plasmon is taken as the first energy at which ε₁ rises through zero with an ε₂ under 2, or under 5 if that zero is sharp. The strongest peak of energy loss can lie far higher. Over 8 eV ε₁ often grazes zero, so the plasmon can be many eV wide, and another zero could have counted. Its energy hasn't been tested against measurement."], "structure": {"cell": {"a": 8.214, "c": 20.808}, "sites": [["La", "3a", 0, 0, 0], ["La", "9e", 0.5, 0, 0], ["Y", "9d", 0.5, 0, 0.5], ["Sc", "3b", 0, 0, 0.5], ["Se", "6c", 0, 0, 0.2433], ["Se", "18h", 0.1629, 0.8371, 0.575]], "relaxed_in": "r²SCAN+rVV10", "starting_structure": "a calculated one from the Alexandria database"}, "values": {"unscreened_plasma_energy_of_free_electrons_eV": 5.02, "least_unscreened_plasma_energy_over_polarisations_eV": 4.93, "polarisation_of_plasmon_and_onset": "none, as they are those of the mean ε", "lowest_plasmon_eV": 11.62, "interband_onset_eV": null, "reflectance_percent": {"450 nm": 14, "550 nm": 33, "633 nm": 52, "650 nm": 56}, "permittivity_at_633_nm": {"ε1": -2.6, "ε2": 2.8}, "dip_in_reflectance": {"wavelength_nm": 400, "reflectance_percent": 8}, "interband_ε2": {"0.5 eV": 28, "0.75 eV": 6.5, "1 eV": 3.2, "1.25 eV": 2.6, "1.5 eV": 2.2, "2 eV": 2.6, "3 eV": 1.6, "5 eV": 6.3}, "plasmonic_quality_−ε1/ε2_at_633_nm": 0.9, "colour_CIELAB": {"L*": 66, "a*": 5, "b*": 33, "C*": 33}, "sunlight_absorbed_by_an_opaque_piece_percent": 39, "daylight_through_a_10_nm_film_percent": 72, "width_of_hyperbolic_range_eV": 0.0, "absorption_of_a_small_sphere_in_water_um2_per_um3": {"400 to 700 nm": 42, "700 to 1350 nm": 12}, "mean_interband_ε2_from_800_to_2500_nm": 5.8}, "ground_state": {"method": "r²SCAN+rVV10", "program": "dft", "energy_above_hull_meV_per_atom": 15, "magnetic_order": "none"}, "notes_on_the_results": {"notes": ["The free electrons' plasma energy is 5.02 eV (4.9 across c and 5.2 along c). The mean ε₁ first rises through zero at 2.57 eV, but with an ε₂ of 2.5 that is too damped to count as a plasmon. With such a loss a zero counts only if its width is under a fifth of its energy, and this one's width is 1.20 eV. The lowest zero that is sharp, or has little loss, is the plasmon at 11.62 eV.", "Up to 8 eV, the mean ε₂ of the transitions between bands has local peaks of 3.1 at 2.2 eV and 8.4 at 5.8 eV. It is already over 1 at 0.3 eV, the lowest energy that is looked at, so no onset is given. A clear window, in which it stays under 1 just above the plasmon, is looked for only where the plasmon lies under 5 eV.", "At 633 nm, by axis, ε is −2.5 + 3.3i across c and −2.7 + 2.0i along c. Depending on the polarisation, it reflects 48% across c and 58% along c, a contrast of 10 points.", "Between 0.5 and 5 eV, a small sphere of it in water absorbs with its most prominent peak at 1.88 eV, where its cross-section for each volume is 75 μm² per μm³ and ε is −3.5 + 2.0i for the polarisation that absorbs most. The sphere's plasmon needs ε₁ near −3.5 and a small ε₂.", "From 2.42 eV to 2.62 eV, ε₁ is negative for one polarisation and positive for another. But to count as hyperbolic it has to be larger in size than ε₂ in both, and no such range is 0.05 eV wide. Within that stretch it comes nearest at 2.52 eV, where ε is −0.47 + 2.7i across c and 0.36 + 2.2i along c."]}, "run_times": {"this_property": ["r²SCAN+rVV10 single point with independent-particle optics (16 atoms, 196 k-points, 290 bands, k·p interpolation between the k-points): 2.9 min on 16 vCPUs (Intel Xeon)."]}}